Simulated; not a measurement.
{"formula": "TaRh3", "space_group": "Pm-3m", "property": "shifts of the vibrations at Γ with pressure", "method": {"name": "harmonic modes at Γ, from force constants by perturbation theory in r²SCAN, in cells with 2% less and more volume, with the shape and atoms relaxed", "program": "The DFT code, with our own scripts for the modes and their slopes", "known_error": "In our only test on a metal, Sb, the slope was nearly twice the measured one, while in 14 insulators without moments, half of 62 measured slopes, all under 10 cm⁻¹ per GPa, were met within 0.4."}, "notes": ["A Grüneisen parameter is −d ln ν/d ln V, and a slope is that times the frequency over the bulk modulus, both at zero pressure and 0 K.", "In our tests, two codes' Grüneisen parameters differed by up to 0.15 for lines above 170 cm⁻¹, and mostly by up to 0.4 for those from 90 to 150, and none under 90 was compared. For a line near 90 cm⁻¹ that pressure softens fast, they were −5.9 and −4.4.", "The k-points can move a metal's low modes far: in our tests a denser mesh raised one by half in one metal, and made a large imaginary one real in another.", "The values leave out spin–orbit coupling."], "caution": "Some of these results are doubtful; see the notes after them.", "structure": {"cell": {"a": 3.864}, "sites": [["Ta", "1a", 0, 0, 0], ["Rh", "3c", 0, 0.5, 0.5]], "relaxed_in": "r²SCAN", "starting_structure": "a measured one from the Crystallography Open Database"}, "values": {"highest_mode_slope_cm-1_per_GPa": 1.9, "highest_mode_gruneisen_parameter": 2.36, "least_gruneisen_parameter_of_modes_from_50_cm-1": 2.36, "modes": [{"frequency_cm-1": 125, "symmetry": "T1u", "allowed_in": "infrared", "gruneisen_parameter": 3.5, "slope_cm-1_per_GPa": 1.5, "kinetic_energy_and_motion": "Ta 63%, Rh 37%"}, {"frequency_cm-1": 178, "symmetry": "T2u", "allowed_in": "neither Raman nor infrared", "gruneisen_parameter": 2.5, "slope_cm-1_per_GPa": 1.6, "kinetic_energy_and_motion": "Rh 100%"}, {"frequency_cm-1": 229, "symmetry": "T1u", "allowed_in": "infrared", "gruneisen_parameter": 2.36, "slope_cm-1_per_GPa": 1.9, "kinetic_energy_and_motion": "Rh 100%"}], "bulk_modulus_GPa": 286}, "ground_state": {"method": "r²SCAN", "program": "dft", "energy_above_hull_meV_per_atom": 0, "magnetic_order": "none"}, "notes_on_the_results": {"notes": ["If it's really a metal, free electrons largely hide the infrared lines.", "A separate calculation of its harmonic spectrum, by frozen waves, found no imaginary mode at its own wavevectors."]}, "run_times": {"this_property": ["r²SCAN relaxation in a fixed cell, 3 runs (4 atoms, 3,456 k-points, 1 step): 7 to 14 s each on 4 vCPUs (AMD EPYC), summing to 35 s.", "r²SCAN DFPT Γ-point phonons with their ground state, 3 runs (4 atoms, 3,456 k-points): 2.7 to 3.5 min each on 16 vCPUs, summing to 9.7 min.", "Together these used 2.6 vCPU-hours."]}}